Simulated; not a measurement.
{"formula": "Sc3Ru", "space_group": "Pnma", "property": "electric field gradients and quadrupole couplings", "method": {"name": "r²SCAN", "program": "dft", "known_error": "In our tests on 74 crystals, 83 quadrupole couplings of various elements lay typically 10% from the measured ones, and within 25% four times in five, though small ones can be far off."}, "notes": ["The gradients are for atoms at rest. Vzz is the tensor's principal value of largest size. A coupling is the size of eQVzz/h, for the isotope's tabulated quadrupole moment Q (Stone, IAEA, INDC(NDS)-0833, 2021). A site's number counts its element's sites in the structure's order."], "caution": "Some of these results are doubtful; see the notes after them.", "values": {"sites": {"Sc1": {"Vzz_1e21_V_per_m2": -2.58, "asymmetry": 0.38, "Vzz_axis": "at 28° to its shortest bond (to Ru)", "isotope": "45Sc", "quadrupole_coupling_size_MHz": 13.7, "highest_NQR_line_MHz": 2.9}, "Sc2": {"Vzz_1e21_V_per_m2": -2.95, "asymmetry": 0.76, "Vzz_axis": "towards a neighbouring Ru", "isotope": "45Sc", "quadrupole_coupling_size_MHz": 15.7, "highest_NQR_line_MHz": 3.16}, "Ru": {"Vzz_1e21_V_per_m2": 7.5, "asymmetry": 0.36, "isotope": "101Ru", "quadrupole_coupling_size_MHz": 83.4, "highest_NQR_line_MHz": 24.4}}}, "structure": {"cell": {"a": 6.83, "b": 8.431, "c": 5.89}, "sites": [["Sc", "4c", 0.0405, 0.25, 0.1173], ["Sc", "8d", 0.1786, 0.0613, 0.669], ["Ru", "4c", 0.3877, 0.25, 0.968]], "relaxed_in": "r²SCAN", "starting_structure": "a calculated one from the Alexandria database"}, "ground_state": {"method": "r²SCAN", "program": "dft", "energy_above_hull_meV_per_atom": 12, "magnetic_order": "none"}, "notes_on_the_results": {"notes": ["At Ru, a coarser mesh of k-points may change the gradient by up to a quarter, or by 0.04 × 10²¹ V/m² where it is small."]}, "run_times": {"this_property": ["r²SCAN single point with electric field gradients, 2 runs (16 atoms): 18 s (560 k-points) and 21 s (252 k-points) on 16 vCPUs."]}}